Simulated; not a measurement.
{"formula": "Lu2Ti2O5Se2", "space_group": "I4/mmm", "property": "relaxed structure and formation energy", "method": {"name": "r²SCAN", "program": "dft", "known_error": "On oxides and halides in our tests, it missed measured formation enthalpies by 0.07 eV per atom and volumes by 1% on average. Its competing phases and elements may have used any of our builds. Put on one zero, their energies agreed within 0.13 meV per atom in nine of ten, but about one magnetic run in fifty ended in another state."}, "notes": ["A learned potential took the relaxation's first steps, and DFT finished it. No distortion of lower symmetry was looked for, except any that an order of spins or orbitals brings, so the crystal may be unstable against one.", "The hull is built from a list of measured and predicted phases of these elements, in the same method. Most of those were relaxed by a learned potential and then loosely by DFT, which in a few left the potential's cell as it was.", "In our tests the cohesive energies of 22 transition metals missed by 0.4 eV per atom on average, and a compound carries its elements' errors in proportion.", "A label such as O1 counts that element's sites, in the structure's order.", "Our list of phases has no other structure of this formula, so none was compared."], "caution": "Some of these results are doubtful; see the notes after them.", "values": {"formation_energy_eV_per_atom": -3.048, "energy_above_hull_meV_per_atom": 15, "cohesive_energy_eV_per_atom": 6.44, "band_gap_eV": 0.49, "gap_is_direct": true, "least_direct_gap_eV": 0.49, "density_g_per_cm3": 6.68, "volume_Å3_per_atom": 15.45, "magnetic_order": "none", "dimensions_of_bonding": 3, "is_polar": false, "nearest_neighbours_Å": {"Ti–O": 1.8, "Lu–O": 2.39, "Lu–Se": 2.87}, "neighbours": {"Lu": "4 O at 2.39 Å, 5 Se (4 at 2.87 and 1 at 3.47 Å) and 4 Ti at 3.30 Å", "Ti": "5 O (1 at 1.80 and 4 at 1.94 Å) and 1 Se at 3.04 Å [TiO₅Se octahedron, uneven bonds, angles 76 to 104°]", "O1": "2 Ti at 1.80 Å (180° apart)", "O2": "2 Ti at 1.94 Å (151° apart) and 2 Lu at 2.39 Å", "Se": "5 Lu (4 at 2.87 and 1 at 3.47 Å) and 1 Ti at 3.04 Å"}, "shortest_distances_of_other_pairs_Å": {"Ti–Ti": 3.6, "Lu–Lu": 3.75}, "lowest_mixture_of_other_formulas": [{"formula": "Lu2Ti2O7", "space_group": "P2_1", "share_of_atoms": 0.6, "formation_energy_eV_per_atom": -3.617, "structure_is_by_analogy": true}, {"formula": "TiSe2", "space_group": "P-3m1", "share_of_atoms": 0.218, "formation_energy_eV_per_atom": -1.297, "structure_is_from": "the Materials Project"}, {"formula": "Lu2O2Se", "space_group": "P6_3/mmc", "share_of_atoms": 0.182, "formation_energy_eV_per_atom": -3.354, "structure_is_from": "our own calculations"}], "energy_above_that_mixture_meV_per_atom": 15}, "structure": {"cell": {"a": 3.754, "c": 24.126}, "sites": [["Lu", "4e", 0, 0, 0.3443], ["Ti", "4e", 0, 0, 0.0747], ["O", "2a", 0, 0, 0], ["O", "8g", 0, 0.5, 0.0946], ["Se", "4e", 0, 0, 0.2006]], "relaxed_in": "r²SCAN", "before_relaxation": {"source": "a calculated one from the Alexandria database", "space_group": "I4/mmm", "cell": {"a": 3.788, "c": 23.81}, "sites": [["Lu", "4e", 0, 0, 0.3423], ["Ti", "4e", 0, 0, 0.0764], ["O", "2a", 0, 0, 0], ["O", "8g", 0, 0.5, 0.0968], ["Se", "4e", 0, 0, 0.2037]]}}, "notes_on_the_results": {"notes": ["With a gap as narrow as this crystal's, r²SCAN can put the wrong valley lowest, as it does in Ge.", "Through its 4 O and 5 Se, Lu shares faces with 4 Lu and 4 Ti, edges with 4 Lu, and corners with 4 Lu and 1 Ti. Through its 5 O and 1 Se, Ti shares faces with 4 Lu, and corners with 1 Lu and 5 Ti (Ti–O–Ti 151 to 180°).", "The strongest bonds, judged by their lengths, form a three-dimensional network, which would be layers without the Lu–Se bonds of 3.47 Å or more.", "The formation energy is relative to hcp Lu (ferromagnetic in r²SCAN, unlike the real metal; the moments lower that metal by about 25 meV per Lu atom), ω-Ti (lower in r²SCAN than its usual form), O₂ molecules and trigonal Se.", "No moments survive from a start with parallel spins.", "The band gap is direct, at Γ. The valence bands are as high at the zone-boundary point k = (0, 0, 1), to within 0.01 eV. Here k is in the reciprocal axes of the conventional cell.", "In r²SCAN, a gap as narrow as this crystal's is often half the real one, or less."]}, "run_times": {"relaxation_and_ground_state": ["The learned potential PET-MAD, first guess at the structure, which DFT may not use (11 atoms): 13 s on 4 vCPUs (AMD EPYC).", "r²SCAN single point, 3 runs (11 atoms): from 15 s (256 k-points) to 19 s (392 k-points) on 4 vCPUs (Intel Xeon), summing to 50 s.", "r²SCAN relaxation (11 atoms, 128 k-points, 9 steps): 43 s on 4 vCPUs (Intel Xeon).", "r²SCAN single point with band energies, 6 runs (11 atoms, 128 k-points): from 13 s (bands at 6 k-points) to 28 s (bands at 91 k-points) on 4 vCPUs (Intel Xeon), summing to 1.7 min.", "Together these used 14 vCPU-minutes."]}}